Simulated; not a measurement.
{"title": "S in place of Si, by its depth in Si(001)-2×1, with its top layer of P", "sort": "surface segregation", "process": "epitaxy on Si from the vapour, or its doping, pretreatment or contamination", "equation": "S (deep) + Si (shallow) → S (shallow) + Si (deep)", "surface": "Si(001)-2×1, with its top layer of P: rows of dimers, eight to a cell. It is clean.", "series": [{"series": "surface segregation, as the dopant changes (crystal: Si; face: (001)-2×1; cover: none; top layers: with its top layer of P; where the dopant replaces only Si, whose outermost layer is the buried second one)", "what_changes": "the dopant", "here": "S"}, {"series": "surface segregation, as the top layers change (dopant: S; crystal: Si; face: (001)-2×1; cover: none)", "what_changes": "the top layers", "here": "with its top layer of P, where the dopant replaces only Si, whose outermost layer is the buried second one"}], "method": {"slab": "The slab has 14 atomic layers, and was built at the bulk's r²SCAN+rVV10 lattice constants. Its lowest two layers are held, as is the underside's ending of H. The top's reconstruction and cover were chosen, and weren't tested against others. The dopant was relaxed from the lattice's sites, and from those with four neighbours in the lattice also with one bond stretched. No other form, such as an interstitial, was searched for. For this record DFT relaxed all but the 64 held atoms of the slab's 256 (Si₂₀₇P₁₆H₃₂S), in a periodic cell of 15.37 by 15.37 Å at 90° (2.36 nm²) that is 32.5 Å high.", "dft": "Plane-wave PAW DFT in our DFT code, with a cutoff of 510 eV (around which the plane waves fade out), the single k-point (0.25, 0.25), Gaussian smearing of 0.02 eV and a dipole correction. Structures were converged on r²SCAN+rVV10's own forces, to 0.03 eV/Å unless a doubt says otherwise, by our optimiser, in which a learned potential only chooses the next point. Each energy is then a single point with a search for lower electronic states, magnetic ones included. The values in HSE06-D3(BJ), rev-vdW-DF2 and RPBE are such single points on r²SCAN+rVV10's structures, and not those methods' own minima or saddles. RPBE has no dispersion term, so can put a state that dispersion binds, as it does a large adsorbed molecule, far too high.", "search": "Each slab was relaxed by DFT from the built lattice, with no search for rebuilt forms, so a lower form may exist."}, "known_errors": ["This sort of step missed our check against measurements. Against 6 measured segregation enthalpies on Si(001) and Ge(001), r²SCAN+rVV10 was off by 0.29 eV on average (53% of their mean size), and too low in 4. On the same structures the error was 0.30 eV (53%) in HSE06-D3(BJ), 0.26 eV (47%) in rev-vdW-DF2, 0.28 eV (51%) in RPBE. Of 9 differences over 0.3 eV between those cases, r²SCAN+rVV10 had the right sign in 8, and was off by 0.39 eV (72%) on average. The references are all one laboratory's, from growth that may not have reached equilibrium, and no compound was checked.", "On our structures, mostly of non-metals, VASP's single points repeated 133 of r²SCAN+rVV10's barriers to 0.008 eV on average (1% of their mean size), and 159 reaction energies to 0.012 eV (1%). A finer k-mesh moved such values by under 0.01 eV on average (under 1%), and by 0.17 eV at most.", "Segregation energies can depend more on the k-mesh than that average, where the dopant gives a carrier. A dopant can also give its carrier to the surface's own states, and its energy then needn't have levelled off by the deep reference's layer.", "Energies are electronic ones, extrapolated to no smearing, with no zero-point, thermal or entropy terms and no spin–orbit coupling. They hold for this slab and coverage, and the slab's size wasn't varied for this case."], "doubts": ["Some of these results are doubtful; see the notes after them."], "values": [{"quantity": "segregation energy to the second atomic layer", "definition": "The neutral slab's energy with the S atom there, less that with it in the ninth atomic layer, so it's negative where the shallower site is favoured. There is one S atom to 236 Å² of the face, so neither state is the dilute bulk's.", "eV": {"r²SCAN+rVV10": -0.71, "HSE06-D3(BJ)": -0.81, "rev-vdW-DF2": -0.46, "RPBE": -0.57}, "agreement": "The slab's 3 methods with dispersion agree on the sign, and span 0.35 eV, or 49% of r²SCAN+rVV10's value. RPBE, without dispersion, has the same sign as r²SCAN+rVV10."}, {"quantity": "segregation energy to the third atomic layer (between the dimer rows)", "definition": "As for the value before, at this site.", "eV": {"r²SCAN+rVV10": -0.04, "HSE06-D3(BJ)": -0.21, "rev-vdW-DF2": -0.03, "RPBE": -0.06}, "agreement": "The slab's 3 methods with dispersion agree on the sign, and span 0.18 eV. RPBE, without dispersion, has the same sign as r²SCAN+rVV10."}, {"quantity": "segregation energy to the third atomic layer (under a dimer row)", "definition": "As for the value before, at this site.", "eV": {"r²SCAN+rVV10": -0.26, "HSE06-D3(BJ)": -0.4, "rev-vdW-DF2": -0.12, "RPBE": -0.02}, "agreement": "The slab's 3 methods with dispersion agree on the sign, and span 0.28 eV, or 108% of r²SCAN+rVV10's value."}, {"quantity": "segregation energy to the fourth atomic layer (between the dimer rows)", "definition": "As for the value before, at this site.", "eV": {"r²SCAN+rVV10": -0.08, "HSE06-D3(BJ)": -0.17, "rev-vdW-DF2": 0.07, "RPBE": -0.05}, "agreement": "The slab's 3 methods with dispersion disagree on the sign, and span 0.24 eV. RPBE, without dispersion, has the same sign as r²SCAN+rVV10."}, {"quantity": "segregation energy to the fourth atomic layer (under a dimer row)", "definition": "As for the value before, at this site.", "eV": {"r²SCAN+rVV10": -0.09, "HSE06-D3(BJ)": -0.22, "rev-vdW-DF2": -0.01, "RPBE": 0.07}, "agreement": "The slab's 3 methods with dispersion agree on the sign, and span 0.21 eV. RPBE, without dispersion, has the opposite sign to r²SCAN+rVV10."}, {"quantity": "segregation energy to the sixth atomic layer", "definition": "As for the value before, at this site.", "eV": {"r²SCAN+rVV10": -0.03, "HSE06-D3(BJ)": -0.07, "rev-vdW-DF2": -0.01, "RPBE": -0.01}, "agreement": "The slab's 3 methods with dispersion agree on the sign, and span 0.06 eV."}], "notes": ["HSE06-D3(BJ)'s values are less sure, since the program warned of the state “S in the third atomic layer (under a dimer row)”, the state “S in the fourth atomic layer (between the dimer rows)”, the state “S in the fourth atomic layer (under a dimer row)”, the state “S in the sixth atomic layer” and the state “S in the ninth atomic layer” (gap may close, dispersion reference change)."], "states": {"about": "All of these are r²SCAN+rVV10's, unless a key names another method. An atom's number is its place in the cell, and a bonded neighbour is any atom within about 1.3 times the sum of the covalent radii, which at a saddle can be a mere contact. Bader's charges are left out where their basins were doubtful, and on a slab with covalent bonds between like atoms, where their signs can mislead. Löwdin's are on another scale, and are too positive by the electrons that their orbitals miss, as their mean shows. Atoms' moments are Hirshfeld's. A slab's gap and edges are those of the whole thin slab at its k-points, surface states and underside included, so they aren't the material's own. Those points omit Γ, so they can overstate even the slab's gap, and serve only to compare states. The dipole is the whole cell's, and is positive where its positive end is on top.", "each": [{"state": "S in the second atomic layer", "formula": "Si₂₀₇P₁₆H₃₂S", "forms_relaxed_by_dft": 5, "bonded_neighbours_Å": {"S23": "Si38 2.21, Si39 2.21"}, "loewdin_charges_e": {"S23": -0.2, "mean of all atoms": 0.04}, "moments_muB": {"cell": 0.0, "P7": 0.53, "P11": -0.53}, "gap_eV": {"r²SCAN+rVV10": 0.9, "HSE06-D3(BJ)": 1.34}, "band_edges_from_the_vacuum_eV": {"r²SCAN+rVV10": {"highest_filled": -5.75, "lowest_empty": -4.86}, "HSE06-D3(BJ)": {"highest_filled": -6.0, "lowest_empty": -4.66}}, "dipole_e_Å": -1.12, "positions_Å": "S23 7.60 5.77 23.09; Si38 5.71 5.77 21.93; Si39 9.41 5.77 21.82"}, {"state": "S in the third atomic layer (between the dimer rows)", "formula": "Si₂₀₇P₁₆H₃₂S", "forms_relaxed_by_dft": 3, "bonded_neighbours_Å": {"S38": "Si22 2.31, Si54 2.31, Si58 2.31"}, "loewdin_charges_e": {"S38": -0.08, "mean of all atoms": 0.04}, "gap_eV": {"r²SCAN+rVV10": 0.57, "HSE06-D3(BJ)": 0.87}, "band_edges_from_the_vacuum_eV": {"r²SCAN+rVV10": {"highest_filled": -5.4, "lowest_empty": -4.83}, "HSE06-D3(BJ)": {"highest_filled": -5.54, "lowest_empty": -4.67}}, "dipole_e_Å": -1.25, "positions_Å": "Si22 3.49 5.77 23.05; S38 5.44 5.77 21.83; Si54 5.69 3.81 20.61; Si58 5.69 7.72 20.61"}, {"state": "S in the third atomic layer (under a dimer row)", "formula": "Si₂₀₇P₁₆H₃₂S", "forms_relaxed_by_dft": 3, "bonded_neighbours_Å": {"S39": "Si23 2.34, Si24 2.34, Si55 2.36, Si59 2.36"}, "loewdin_charges_e": {"S39": -0.02, "mean of all atoms": 0.04}, "gap_eV": {"r²SCAN+rVV10": 0.26, "HSE06-D3(BJ)": 0.38}, "band_edges_from_the_vacuum_eV": {"r²SCAN+rVV10": {"highest_filled": -4.84, "lowest_empty": -4.58}, "HSE06-D3(BJ)": {"highest_filled": -4.8, "lowest_empty": -4.41}}, "dipole_e_Å": -1.01, "positions_Å": "Si23 7.93 5.77 23.16; Si24 11.29 5.76 23.16; S39 9.61 5.76 21.54; Si55 9.61 3.74 20.33; Si59 9.61 7.80 20.33"}, {"state": "S in the fourth atomic layer (between the dimer rows)", "formula": "Si₂₀₇P₁₆H₃₂S", "forms_relaxed_by_dft": 3, "bonded_neighbours_Å": {"S58": "Si74 2.23, Si75 2.23"}, "loewdin_charges_e": {"S58": -0.2, "mean of all atoms": 0.04}, "moments_muB": {"cell": 0.0, "Si42": 0.42, "Si38": -0.42}, "gap_eV": {"r²SCAN+rVV10": 0.7, "HSE06-D3(BJ)": 1.01}, "band_edges_from_the_vacuum_eV": {"r²SCAN+rVV10": {"highest_filled": -5.43, "lowest_empty": -4.72}, "HSE06-D3(BJ)": {"highest_filled": -5.57, "lowest_empty": -4.56}}, "dipole_e_Å": -1.18, "positions_Å": "S58 5.77 7.69 20.31; Si74 3.93 7.69 19.04; Si75 7.60 7.69 19.04"}, {"state": "S in the fourth atomic layer (under a dimer row)", "formula": "Si₂₀₇P₁₆H₃₂S", "forms_relaxed_by_dft": 3, "bonded_neighbours_Å": {"S59": "Si43 2.30, Si39 2.30, Si75 2.46, Si76 2.48"}, "loewdin_charges_e": {"S59": -0.04, "mean of all atoms": 0.04}, "gap_eV": {"r²SCAN+rVV10": 0.33, "HSE06-D3(BJ)": 0.48}, "band_edges_from_the_vacuum_eV": {"r²SCAN+rVV10": {"highest_filled": -4.93, "lowest_empty": -4.6}, "HSE06-D3(BJ)": {"highest_filled": -4.89, "lowest_empty": -4.41}}, "dipole_e_Å": -1.02, "positions_Å": "Si39 9.61 5.79 21.64; Si43 9.61 9.59 21.64; S59 9.60 7.69 20.34; Si75 7.42 7.69 19.20; Si76 11.80 7.69 19.20"}, {"state": "S in the sixth atomic layer", "formula": "Si₂₀₇P₁₆H₃₂S", "forms_relaxed_by_dft": 3, "bonded_neighbours_Å": {"S87": "Si102 2.33, Si71 2.38, Si75 2.38, Si103 2.77"}, "loewdin_charges_e": {"S87": -0.1, "mean of all atoms": 0.04}, "gap_eV": {"r²SCAN+rVV10": 0.35, "HSE06-D3(BJ)": 0.51}, "band_edges_from_the_vacuum_eV": {"r²SCAN+rVV10": {"highest_filled": -5.0, "lowest_empty": -4.66}, "HSE06-D3(BJ)": {"highest_filled": -4.98, "lowest_empty": -4.47}}, "dipole_e_Å": -1.03, "positions_Å": "Si71 7.53 3.80 19.26; Si75 7.53 7.74 19.26; S87 7.51 5.77 17.92; Si102 5.69 5.77 16.46; Si103 9.80 5.76 16.37"}, {"state": "S in the ninth atomic layer", "formula": "Si₂₀₇P₁₆H₃₂S", "forms_relaxed_by_dft": 3, "bonded_neighbours_Å": {"S139": "Si122 2.37, Si151 2.41, Si155 2.41, Si123 2.68"}, "loewdin_charges_e": {"S139": -0.11, "mean of all atoms": 0.04}, "gap_eV": {"r²SCAN+rVV10": 0.38, "HSE06-D3(BJ)": 0.55}, "band_edges_from_the_vacuum_eV": {"r²SCAN+rVV10": {"highest_filled": -5.07, "lowest_empty": -4.68}, "HSE06-D3(BJ)": {"highest_filled": -5.05, "lowest_empty": -4.5}}, "dipole_e_Å": -1.18, "positions_Å": "Si122 5.73 7.69 15.08; Si123 9.81 7.68 15.31; S139 7.66 7.69 13.70; Si151 7.67 5.71 12.34; Si155 7.66 9.67 12.34"}]}, "notes_on_the_results": {"doubts": ["As DFT relaxed the state “S in the second atomic layer”, P7–S23 and P11–S23 parted.", "As DFT relaxed the state “S in the third atomic layer (between the dimer rows)”, Si23–S38 parted.", "The slab is bonded otherwise in the state “S in the second atomic layer” than in “S in the ninth atomic layer” (P7–S23 and P11–S23 parted), so the energy between them includes that rebuilding.", "The slab is bonded otherwise in the state “S in the third atomic layer (between the dimer rows)” than in “S in the ninth atomic layer” (Si23–S38 parted), so the energy between them includes that rebuilding.", "In the state “S in the fourth atomic layer (between the dimer rows)”, Si38–S58 has opened to 2.94 Å and Si42–S58 has opened to 2.95 Å, so the dopant doesn't have all of that site's bonds.", "In the deep reference the dopant's electrons are spread out, while with the dopant in a shallower site they're trapped on one or two other atoms. That value includes this trapping, which a hybrid tends to favour."]}, "run_times": ["r²SCAN+rVV10 relaxation in our DFT code, with the learned potential PET-MAD choosing the steps, 30 runs (256 atoms): 229 to 5,632 s each on 16 vCPUs (AMD EPYC, Intel Xeon).", "r²SCAN+rVV10 single point in our DFT code, with a search for lower electronic states, 22 runs (256 atoms): 209 to 2,670 s each on 16 vCPUs (AMD EPYC, AMD EPYC 9755, Intel Xeon, Intel Xeon 6975P-C).", "a run of our DFT code that needed more memory, 8 runs (256 atoms): 229 to 685 s each on 16 vCPUs (AMD EPYC, Intel Xeon, Intel Xeon 6975P-C).", "r²SCAN+rVV10 single point in our DFT code, with a search for lower electronic states, 8 runs (256 atoms): 264 to 710 s each on 32 vCPUs (AMD EPYC, Intel Xeon).", "rev-vdW-DF2 single point in our DFT code, with a search for lower electronic states, 7 runs (256 atoms): 132 to 1,086 s each on 16 vCPUs (AMD EPYC, Intel Xeon).", "RPBE single point in our DFT code, with a search for lower electronic states, 7 runs (256 atoms): 115 to 584 s each on 16 vCPUs (AMD EPYC, Intel Xeon).", "HSE06-D3(BJ) single point in our DFT code, with a search for lower electronic states, 7 runs (256 atoms): 35 to 50 s each on one H100."]}